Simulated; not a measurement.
{"formula": "HfNbAu", "space_group": "P4/nmm", "property": "electric field gradients and quadrupole couplings", "method": {"name": "r²SCAN", "program": "dft", "known_error": "These runs use's own PAW data, which differ from the ground state's."}, "notes": ["The gradients are for atoms at rest. Vzz is the tensor's principal value of largest size. A coupling is the size of eQVzz/h, for the isotope's tabulated quadrupole moment Q (Stone, IAEA, INDC(NDS)-0833, 2021).", "Spin–orbit coupling is left out, which can move the gradients at and beside Hf and Au. In our tests it moved some heavy elements' by next to nothing, and Bi's in Bi₂Se₃ by over half."], "caution": "Some of these results are doubtful; see the notes after them.", "values": {"sites": {"Hf": {"Vzz_1e21_V_per_m2": 0.76, "asymmetry": 0.0, "isotope": "177Hf", "quadrupole_coupling_size_MHz": 62.0, "highest_NQR_line_MHz": 13.3}, "Nb": {"Vzz_1e21_V_per_m2": 6.73, "asymmetry": 0.0, "isotope": "93Nb", "quadrupole_coupling_size_MHz": 52.0, "highest_NQR_line_MHz": 8.67}, "Au": {"Vzz_1e21_V_per_m2": -18.6, "asymmetry": 0.0, "Vzz_axis": "along c (towards a neighbouring Hf)", "isotope": "197Au", "quadrupole_coupling_size_MHz": 247, "highest_NQR_line_MHz": 123}}}, "structure": {"origin_choice": 2, "cell": {"a": 3.452, "c": 9.5}, "sites": [["Hf", "2c", 0.25, 0.25, 0.2389], ["Nb", "2c", 0.25, 0.25, 0.5757], ["Au", "2c", 0.25, 0.25, 0.9148]], "relaxed_in": "r²SCAN", "starting_structure": "a calculated one from the Alexandria database"}, "ground_state": {"method": "r²SCAN", "program": "dft", "energy_above_hull_meV_per_atom": 9, "magnetic_order": "none"}, "notes_on_the_results": {"notes": ["By Löwdin's projections in the DFT code, Au's d orbitals hold 9.55 electrons, and dxy + dx²−y² − (dxz + dyz)/2 − dz² is +0.03, with z along the axis of Vzz. These counts move charge from anions to cations, so they compare only between sites with like neighbours, and to about 0.03 electron. A positive imbalance makes Vzz more positive, but uneven p orbitals, which aren't counted, often outweigh it.", "The gradient at Au is less sure than the known error says. Those of linear gold(I) were 11 to 38% too small, and those of square-planar gold(III) up to 1.9 mm/s off, most of all where the measured one is near zero.", "At Hf and Nb, a coarser mesh of k-points may change the gradient by up to a quarter, or by 0.04 × 10²¹ V/m² where it is small."]}, "run_times": {"this_property": ["r²SCAN single point with electric field gradients (6 atoms, 3,468 k-points): 60 s on 4 vCPUs (Intel Xeon).", "r²SCAN single point with electric field gradients on a coarser k-mesh as a check (6 atoms, 1,620 k-points): 89 s on 4 vCPUs (Intel Xeon).", "r²SCAN single point (6 atoms, 768 k-points): 19 s on 4 vCPUs (AMD EPYC).", "Together these used 11 vCPU-minutes."]}}